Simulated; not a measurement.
{"formula": "CsOH", "space_group": "P2_1/m", "property": "band gap", "method": {"name": "HSE06, without phonons or spin–orbit coupling, but for the values that name the coupling", "program": "dft", "known_error": "In our tests on crystals other than halides to which it gave 4 to 6 eV, HSE06 missed 14 measured band gaps by 0.4 eV on average, nearly always too narrow, and 28 edges of absorption by as much, either way."}, "notes": ["Coordinates of k are in the reciprocal axes of the conventional cell."], "caution": "The crystal's structure or ground state is in some doubt; see the notes after the results.", "structure": {"cell": {"a": 4.39, "b": 4.379, "c": 6.215, "beta": 106.75}, "sites": [["Cs", "2e", 0.1598, 0.25, 0.2857], ["O", "2e", 0.3527, 0.25, 0.7715], ["H", "2e", 0.4769, 0.25, 0.9271]], "relaxed_in": "r²SCAN+rVV10", "starting_structure": "a calculated one from the Alexandria database"}, "values": {"band_gap_eV": 5.11, "gap_type": "indirect", "valence_top_at": "zone-boundary point k = (0, 0, 0.5)", "conduction_bottom_at": "Γ", "least_direct_gap_eV": 5.28, "least_direct_gap_at": "Γ", "band_gap_with_spin_orbit_eV": 5.1}, "ground_state": {"method": "r²SCAN+rVV10", "program": "dft", "energy_above_hull_meV_per_atom": 24, "band_gap_eV": 4.11, "magnetic_order": "none"}, "notes_on_the_results": {"notes": ["The gap with spin–orbit coupling is HSE06's, less the 0.01 eV that the coupling takes from the gap in r²SCAN on this structure.", "The remaining notes are on the crystal's structure and ground state.", "The crystal lies 24 meV per atom above another structure of this formula, one from the Materials Project in space group Cmc2_1."]}, "run_times": {"this_property": ["HSE06 single point with band energies (6 atoms, 48 k-points, bands at 4 k-points): 5 s on 16 vCPUs (Intel Xeon).", "r²SCAN single point, 2 runs (6 atoms): 3 s (90 k-points) and 6 s (336 k-points) on 4 vCPUs (Intel Xeon).", "r²SCAN single point with band energies, 3 runs (6 atoms, 90 k-points): from 4 s (bands at 40 k-points) to 6 s (bands at 172 k-points) on 4 vCPUs (Intel Xeon), summing to 14 s.", "r²SCAN+SOC single point with band energies (6 atoms, 90 k-points, with a search for the band edges over many further k-points): 8 s on 16 vCPUs (Intel Xeon).", "Together these used 5.0 vCPU-minutes.", "Of these, the runs added for a study of the band edges with spin–orbit coupling (methods run: r²SCAN, r²SCAN+SOC) used 3.7 vCPU-minutes.", "A calculation may also rest on runs that weren't added for it."]}}